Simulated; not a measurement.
{"material": "P6₃/mmc Nd(0001) on Pm-3n Nb₃Te(111)", "family": "joints between two conductors", "design": {"substrate": "Nb3Te", "film": "Nd", "fit": 1}, "method": "One abrupt interface between two stoichiometric slabs in vacuum, at 0 K, with the film strained to the substrate. Indices are on the axes of each space group's standard setting. Each crystal was relaxed beforehand in r²SCAN+rVV10 in VASP. The learned potential PET-MAD ranked its faces and endings, and with D3 chose the arrangement, and but for magnetic metals and some other magnets set the film's thinning and inner displacements and each slab's far face, which DFT holds as they are. r²SCAN+rVV10 in our DFT code (PAW, 480 eV, dipole correction) relaxed up to 6 Å on each side of the interface, and the same atoms of each slab alone, for up to three pairs of endings. The values are those of the pair with the highest work of separation less the cost of its two cuts, which is the potential's less what the bare slabs gain in DFT.", "check_against_measurements": {"summary": "The works were compared with published values for 30 pairs. The 6 pairs of solid elements, whose values rest on estimated surface energies, were 0.27 J/m² off (root mean square), but the 24 of a metal on a carbide, nitride or boride, mostly measured as liquid drops and then raised by 28% (the median by which the solid metals' calculated surface energies exceed their liquids' measured surface tensions), were 1.3 J/m² too high on average, and their differences hardly beat predicting none (1.15 against 1.26 J/m²). The work functions of 41 faces, nearly all of elements, were 0.31 eV off, and 0.11 eV too low on average. Works between other compounds, and the distance, are unchecked. About a fifth of the library was added after this comparison: most of its magnets, ordered alloys and semimetals, every crystal of over 24 atoms, and those with Pr, Nd or a noble gas.", "properties": {"work of separation": {"bar": "missed, with an error in a change of 1.18 J/m², against a bar of 0.45 and 1.44 for predicting no change", "least_change_taken_as_resolved": "1.45 J/m²"}, "contact potential": {"bar": "missed, with an error in a change of 0.41 eV, against a bar of 0.30 and 0.82 for predicting no change", "least_change_taken_as_resolved": "0.45 eV"}}}, "warnings": ["The 4f electrons of Nd are held in the core, as for a trivalent atom, by pslibrary's PAW files with an added f projector that was set by agreement with VASP.", "Nothing tests how far the two crystals would react in time, or whether this interface could be grown. Other faces, endings or oxygen contents can give very different values."], "substrate": {"formula": "Nb3Te", "space_group": "Pm-3n", "lattice_lengths_A": [5.254, 5.254, 5.254], "face": "(111)", "cells_in_the_ending": 1, "outer_planes_before_relaxing": "Nb₃, Te at 0.8 Å, Nb₃ at 1.5 Å, Te at 2.3 Å", "on_the_relaxed_bare_face": "each element's outermost atom lies at a depth of 0.0 Å for Nb and 0.5 Å for Te", "bare_work_function_eV": 3.64}, "film": {"formula": "Nd", "space_group": "P6_3/mmc", "lattice_lengths_A": [3.691, 3.691, 11.843], "face": "(0001)", "cells_in_the_ending": 1, "outer_planes_before_relaxing": "Nd, Nd at 3.0 Å", "note": "The lattice lengths are the unstrained crystal's, and the bare levels the strained film's.", "bare_work_function_eV": 3.34}, "fit": "4 cells of Nd(0001) on 1 of Nb₃Te(111), with [1-210] along [10-1], in 47.8 Å² and 48 atoms; the film is strained by +0.7% and +0.7% in the plane and −1.0% along its normal", "values": {"work_of_separation_J_per_m2": 2.72, "shortest_distance_across_A": 2.79, "contact_potential_eV": -0.3}, "standard_errors": {}, "definitions": {"work_of_separation_J_per_m2": "The energy to part the interface into two relaxed slabs, with the film still strained.", "shortest_distance_across_A": "The shortest distance between an atom of the substrate and one of the film.", "contact_potential_eV": "The film's work function less the substrate's, on the bare faces that join."}, "search": ["the learned potential PET-MAD, with D3's dispersion, relaxed 32 placings of 2 pairs of endings, and has a work of separation of 2.89 J/m² for this one", "Nb₃Te ends, before relaxing and in one cell of its face, in Nb₃, Te at 0.8 Å, Nb₃ at 1.5 Å, Te at 2.3 Å", "Nd ends, before relaxing and in one cell of its face, in Nd, Nd at 3.0 Å", "the potential has no spin, and was given La in place of Nd"], "other_endings": ["in the same DFT with Nb₃Te ending in Te, Nb₃ at 0.8 Å, Te at 1.5 Å, Nb₃ at 2.3 Å, which ranks 0.32 J/m² behind: contact potential −0.54 eV and work of separation 2.41 J/m², with a bare work function of 3.88 eV for Nb₃Te and Nd–Te nearest across (its joined cell's furthest atom, of Nd, moved 0.49 Å)"], "bonding": "shortest distance across 2.79 Å (Nd–Nb, the film's atom first); contacts within 1.17 times their covalent radii and 0.7 Å of both atoms' shortest: Nd–Nb 25.1 per nm² at 2.79–3.53 Å, Nd–Te 6.3 per nm² at 3.37–3.38 Å", "structure": {"cell_A": [[7.43, 0.0, 0.0], [-3.715, 6.434, 0.0], [0.0, 0.0, 35.84]], "symbols": "Te Nb Nb Nb Te Nb Nb Nb Te Nb Nb Nb Te Nb Nb Nb Te Nb Nb Nb Te Nb Nb Nb Te Nb Nb Nb Te Nb Nb Nb Nd Nd Nd Nd Nd Nd Nd Nd Nd Nd Nd Nd Nd Nd Nd Nd", "substrate_atoms": 32, "positions_from_the_learned_potential_A": [[-0.0, 4.29, 6.86], [2.94, 4.94, 7.77], [1.69, 0.08, 7.77], [6.52, 1.43, 7.77], [3.72, 2.15, 8.24], [1.03, 5.89, 9.15], [-1.9, 4.38, 9.15], [0.88, 2.61, 9.15], [0.0, 0.0, 10.05], [2.79, 0.56, 10.61], [5.56, 2.14, 10.61], [2.8, 3.74, 10.61], [0.0, 4.29, 11.4], [0.94, 1.62, 12.17], [5.56, 0.0, 12.17], [4.65, 4.81, 12.17], [3.71, 2.14, 12.92], [-0.94, 2.67, 13.67], [1.87, 4.28, 13.67], [-0.93, 5.91, 13.67], [3.71, 6.43, 14.45], [4.63, 3.74, 15.2], [1.87, 2.14, 15.2], [4.64, 0.55, 15.21], [-0.0, 4.29, 15.85], [2.76, 4.84, 16.73], [-1.86, 6.4, 16.73], [-0.9, 1.62, 16.73], [3.71, 2.14, 17.56], [0.85, 5.9, 18.07], [-1.84, 4.23, 18.05], [0.97, 2.74, 18.06], [3.83, 4.25, 28.98], [1.98, 3.18, 26.19], [3.65, 2.18, 23.31], [2.31, 3.73, 20.24], [1.98, 1.03, 28.98], [-3.59, 6.4, 26.19], [-2.14, 5.18, 23.12], [0.0, 0.01, 19.72], [0.12, 4.25, 28.98], [-1.73, 3.18, 26.19], [0.32, 2.12, 23.06], [5.79, 2.6, 20.23], [5.69, 1.03, 28.98], [0.12, 6.4, 26.19], [1.84, 5.73, 23.12], [3.06, 0.1, 20.27]], "relaxed_positions_A": [[-0.0, 4.29, 6.86], [2.94, 4.94, 7.77], [1.69, 0.08, 7.77], [6.52, 1.43, 7.77], [3.72, 2.15, 8.24], [1.03, 5.89, 9.15], [-1.9, 4.38, 9.15], [0.88, 2.61, 9.15], [0.0, 0.0, 10.05], [2.79, 0.56, 10.61], [5.56, 2.14, 10.61], [2.8, 3.74, 10.61], [0.0, 4.29, 11.4], [0.94, 1.62, 12.17], [5.56, 0.0, 12.17], [4.65, 4.81, 12.17], [3.71, 2.14, 12.92], [-0.93, 2.68, 13.66], [1.87, 4.29, 13.66], [-0.93, 5.9, 13.66], [3.72, 6.44, 14.5], [4.63, 3.74, 15.21], [1.88, 2.14, 15.21], [4.64, 0.56, 15.21], [0.0, 4.29, 15.85], [2.77, 4.81, 16.78], [-1.84, 6.42, 16.78], [-0.93, 1.63, 16.78], [3.71, 2.15, 17.71], [0.88, 5.9, 18.03], [-1.83, 4.25, 18.04], [0.95, 2.72, 18.04], [3.71, 4.28, 28.97], [1.86, 3.21, 26.18], [3.71, 2.12, 23.24], [2.24, 3.69, 20.32], [1.85, 1.07, 28.97], [-3.72, 6.43, 26.18], [-2.0, 5.21, 23.18], [0.01, -0.0, 19.77], [-0.01, 4.28, 28.97], [-1.86, 3.21, 26.18], [0.21, 2.09, 23.18], [5.79, 2.64, 20.31], [5.57, 1.07, 28.97], [-0.0, 6.43, 26.18], [1.81, 5.55, 23.2], [3.13, 0.08, 20.32]], "largest_force_eV_per_A": 0.049}, "run_times": ["structure search with the learned potential PET-MAD and D3 (48 atoms): 125 s on 16 vCPUs (AMD EPYC).", "r²SCAN+rVV10 relaxation of a slab in our DFT code, 4 runs (32 to 48 atoms): 55 to 410 s each on 16 vCPUs (AMD EPYC).", "r²SCAN+rVV10 single point of a slab in our DFT code, 4 runs (32 to 48 atoms): 33 to 144 s each on 16 vCPUs (AMD EPYC).", "r²SCAN+rVV10 relaxation of a slab in our DFT code (16 atoms): 133 s on 16 vCPUs (AMD EPYC).", "r²SCAN+rVV10 single point of a slab in our DFT code (16 atoms): 47 s on 16 vCPUs (AMD EPYC)."]}